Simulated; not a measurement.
{"formula": "SrAl2O4", "space_group": "Ama2", "property": "Seebeck coefficient against doping and temperature", "of": {"carriers": "holes"}, "method": {"name": "Boltzmann equation at a constant relaxation time, on HSE06's bands with spin–orbit coupling, as our own script fitted them to its levels and r²SCAN's", "program": "The DFT code and BoltzTraP2 26.3.1", "known_error": "In our only tests with gaps over 1 eV in r²SCAN, on three oxides and TiCoSb, whose gaps reach 2.2 eV, it fell short of all 14 measured coefficients, typically by a third. Our checks add no k-points between the lines that a note describes, so a value can occasionally be off by several times what they show, above all where many bands cross near an edge, as in a supercell."}, "notes": ["Each mass is that of one parabolic band with as many holes and the same conductivity or Seebeck coefficient.", "The values without an axis are for grains of all orientations side by side.", "While one sign of carrier conducts, the coefficient depends on how the relaxation time changes with energy, and not on its length. The second set of values has scattering in proportion to the density of states, which in doped crystals missed measurements by more, nearly always falling short, and sometimes had the wrong sign.", "Doping only moves the Fermi level in the static crystal's bands, which is crude at 10²¹ per cm³. Phonon drag and polarons are left out, and whether the crystal can be so doped or so heated isn't calculated.", "The remaining notes are on the crystal's structure and ground state.", "The gap in r²SCAN is typically 20 to 30% too narrow, by our tests."], "caution": "Some of these results are doubtful; see the notes after them.", "structure": {"cell": {"a": 8.49, "b": 8.859, "c": 5.127}, "sites": [["Sr", "4b", 0.25, 0.0043, 0], ["Al", "8c", 0.054, 0.1744, 0.4664], ["O", "4a", 0, 0, 0.3334], ["O", "4b", 0.25, 0.2033, 0.3744], ["O", "8c", 0.0449, 0.1774, 0.8085]], "relaxed_in": "r²SCAN", "starting_structure": "a calculated one from the Open Quantum Materials Database"}, "values": {"net_doping_per_cm3": [1e+18, 1e+19, 1e+20, 1e+21], "seebeck_coefficient_microvolt_per_K": {"300 K": [692, 494, 301, 136], "600 K": [782, 584, 387, 194], "900 K": [822, 623, 425, 228]}, "seebeck_coefficient_with_scattering_by_density_of_states_microvolt_per_K": {"300 K": [601, 403, 211, 71], "600 K": [717, 519, 322, 143], "900 K": [775, 577, 379, 188]}, "seebeck_coefficient_by_axis_microvolt_per_K": {"a": {"300 K": [710, 512, 320, 150], "600 K": [796, 598, 400, 206], "900 K": [831, 633, 434, 237]}, "b": {"300 K": [664, 466, 273, 113], "600 K": [761, 563, 365, 176], "900 K": [801, 603, 405, 208]}, "c": {"300 K": [751, 553, 355, 152], "600 K": [798, 599, 400, 200], "900 K": [840, 642, 443, 247]}}, "conductivity_over_relaxation_time_1e18_per_ohm_m_s": {"300 K": [0.0099, 0.099, 0.96, 7.9], "600 K": [0.0069, 0.069, 0.68, 6.2], "900 K": [0.0053, 0.053, 0.53, 4.9]}, "conductivity_over_relaxation_time_by_axis_1e18_per_ohm_m_s": {"a": {"300 K": [0.013, 0.13, 1.3, 11], "600 K": [0.01, 0.1, 1.0, 9.5], "900 K": [0.0082, 0.082, 0.82, 7.8]}, "b": {"300 K": [0.014, 0.14, 1.3, 9.3], "600 K": [0.0081, 0.081, 0.79, 6.8], "900 K": [0.0057, 0.057, 0.56, 5.0]}, "c": {"300 K": [0.0027, 0.027, 0.28, 3.1], "600 K": [0.0025, 0.025, 0.25, 2.3], "900 K": [0.002, 0.02, 0.2, 1.9]}}, "fermi_level_below_the_valence_band_top_eV": {"300 K": [-0.14, -0.08, -0.02, 0.06], "600 K": [-0.35, -0.23, -0.11, 0.02], "900 K": [-0.58, -0.41, -0.23, -0.04]}, "conductivity_mass_in_electron_masses": {"300 K": [2.8, 2.9, 2.9, 3.6], "600 K": [4.1, 4.1, 4.1, 4.5], "900 K": [5.3, 5.3, 5.3, 5.7]}, "seebeck_mass_in_electron_masses": {"300 K": [4.6, 4.7, 4.8, 5.3], "600 K": [4.7, 4.7, 4.7, 4.6], "900 K": [4.2, 4.2, 4.2, 4.1]}, "highest_power_factor_over_relaxation_time_1e10_W_per_m_K2_s": {"300 K": 15, "600 K": 23, "900 K": 26}, "doping_at_that_power_factor_per_cm3": {"300 K": 8e+20, "600 K": 1e+21, "900 K": 1e+21}, "seebeck_coefficient_at_that_power_factor_microvolt_per_K": {"300 K": 150, "600 K": 194, "900 K": 228}, "gap_of_these_bands_eV": 5.56}, "ground_state": {"method": "r²SCAN", "program": "dft", "energy_above_hull_meV_per_atom": 15, "magnetic_order": "none"}, "notes_on_the_results": {"notes": ["The bands are r²SCAN's, corrected by a fit to HSE06's own levels at 55 k-points. Near the edges the fit misses a point that is left out of it by about 1 meV, on average.", "The bands have a gap of 5.56 eV, against a gap of 4.51 eV in r²SCAN with spin–orbit coupling.", "Within 0.3 eV of their top, the valence bands have maxima at Γ (one valley), at a point near k = (0.5, 0, 0.5) (2 valleys, in one spin–orbit branch, 0.23 eV lower) and at the zone-boundary point k = (0.5, 0, 0) (one valley, in one spin–orbit branch, 0.24 eV lower). Here k is in the reciprocal axes of the conventional cell. Valleys with a barrier of under 15 meV between them count as one. Where the coupling parts the spins, a valley that is named for a point may lie beside it. Where two bands cross, the interpolation can make the crossing look like a valley.", "The sums count the calculated bands' states within 1.2 eV of the band edges, with BoltzTraP2's limit on the Fermi function's argument (fd._FD_XMAX) set to 60. For the second set, our script finds the mean squared velocity at each energy in bins of 0.005 meV, on up to eight randomly shifted k-meshes.", "BoltzTraP2 interpolated the bands from 498 k-points that symmetry leaves distinct, and misses further points near the edges by about 1 meV. The crystal's lattice planes lie up to 8.5 Å apart, so each k-point near a band edge was put on a line of 12 across the zone, at right angles to those planes. As a check, the sums were repeated with lines of half as many, and with a Fourier series that is smoother from one line to the next, each time with other random shifts. That changes the given tables of Seebeck coefficients and conductivities by 4% or less, with a coefficient's size taken as at least 86 μV/K and at most 500.", "The highest power factor is sought among the dopings of 10¹⁷ to 10²¹ per cm³ that give the coefficient the carriers' own sign, and leave the Fermi level within 0.5 eV of the gap. At 600 and 900 K it is still rising at one of those limits.", "The remaining notes are on the crystal's structure and ground state.", "The crystal lies 15 meV per atom above another structure of this formula, a measured one (COD 2002284) in space group P2_1."]}, "run_times": {"this_property": ["r²SCAN+SOC single point with band energies, 5 runs (14 atoms, 48 k-points): from 9 s (bands at 10 k-points) to 55 s (bands at 116 k-points) on 16 vCPUs, summing to 1.7 min.", "Gaussian-process model of a hybrid's correction to the bands, 3 runs: 2 s each on 4 vCPUs (AMD EPYC), summing to 6 s.", "HSE06+SOC single point with band energies, 2 runs (14 atoms, 24 k-points, light settings): 1.8 min (bands at 20 k-points) and 2.0 min (bands at 25 k-points) on 16 vCPUs (AMD EPYC).", "r²SCAN+SOC single point with band energies, 2 runs (14 atoms, 48 k-points, bands at 173 k-points): 86 s to 1.8 min each on 16 vCPUs (Intel Xeon).", "BoltzTraP2, band interpolation and Boltzmann transport, 3 runs (14 atoms, 20 bands): from 22 s to 25 s (both of those: 498 irreducible k-points) on 4 vCPUs (AMD EPYC), summing to 71 s.", "BoltzTraP2, band interpolation and search for valleys (14 atoms, 20 bands, 158 irreducible k-points): 3 s on 4 vCPUs (AMD EPYC).", "Together these used 2.4 vCPU-hours."]}}